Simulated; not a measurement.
{"reaction": "[VO₂(H₂O)₄]⁺ + HF ⇌ [VOF(OH)(H₂O)₃]⁺ + H₂O", "what": "Exchange of hydroxide, oxide or water for HF, to give V(V) with 1 × fluoride, at a net charge of +1", "ligand": {"name": "fluoride", "as_a_neutral_molecule": "HF", "SMILES_without_its_movable_protons,_and_with_its_donors_numbered": "[F-:1]"}, "about": "An equilibrium in water at 25 °C and infinite dilution, of the sort that decides what wet etches, cleans and polishes dissolve and keep in solution. A complex here has one central atom, and is given in its lowest form found, with whatever number of bound waters that has. Ions and ligands are crossed to fill series, so many of these species would really precipitate, polymerise or react further, or form too slowly to be seen, and none of that is considered.", "series": ["Exchange of hydroxide, oxide or water for HF, to give M(V) with 1 × fluoride, at a net charge of +1", "Exchange of hydroxide, oxide or water for L, with a charge of 0, to give V(V) with 1 × L, at a net charge of +1", "Exchange of hydroxide, oxide or water for HF, to give V(V) with n × fluoride, at a net charge of +1", "Exchange of hydroxide, oxide or water for HF, to give V(V) with 1 × fluoride, at a net charge of q"], "method": {"solvent": "There are two models of the water, both inside a continuum. The fuller one gives each solute 12 explicit outer waters, beyond any that are bound to its centre. The other has no outer waters. The continuum has no hydrogen bonds, and hydrates small or highly charged ions too weakly, so without outer waters a reaction that neutralises charge is often too favourable by many powers of ten.", "structures": "The learned potential OrbMol-v2, with a cheap continuum and corrections from DFT, searched the number of bound waters, the donors, the protons' places, the shape and the conformation. The lowest forms were then relaxed in B3LYP-D4 by PySCF, in C-PCM water with SMD's radii, with def2-SVP on H to F, def2-TZVP on heavier atoms (less the main groups' f functions), and diffuse functions on N, chalcogens and halogens. They were ranked by their free energy in ωB97M-V, the main method, less 8 kJ/mol for each bound water, which is our estimate of its gain from outer waters. The lowest was given outer waters, as were any close second and any likely form with one or two more bound waters, which may last only among outer ones. The lowest of those was then taken, by that method and the potential's vibrations, or by DFT's own where those were in doubt. It's used in every method. The model with no outer waters uses the form from which that cluster was begun, which needn't be its own lowest. Except under its clusters, a species is described below as it is with no outer waters.", "outer_waters": "The learned potential searched about 250 arrangements of the outer waters on that form, and B3LYP-D4 relaxed the whole of the likeliest cluster in which the solute keeps its protons and ligands. Its vibrations are from one-sided differences of DFT's forces, less the potential's estimate of their anharmonic error. A solute X has the chemical potential of X(H₂O)₁₂, less that of (H₂O)₁₂ at a twelfth of the liquid's concentration. One minimum so stands for the liquid's many arrangements. Bound waters may come off as it relaxes, which leaves more than 12 outer ones, and those further ones are subtracted at water's own chemical potential. The solute's conformation isn't searched again among the waters, so it may keep an inner hydrogen bond that they would really open. A free ligand, or an ion with only water's ligands, usually has the mean of two or three independent searches. Any CCSD(T) value with outer waters is ωB97M-V's, plus what CCSD(T) changes in the reaction without them, in which each proton is for this counted as H₃O⁺ less H₂O. There is none if a species has another form among the waters.", "free_energies": "All methods share the terms for nuclear motion: a rigid rotor with B3LYP-D4's unscaled harmonic vibrations, from differences of its forces, with Grimme's free-rotor entropy for modes under about 100 cm⁻¹. Small imaginary wavenumbers, which waters' nearly free turns often give, count as real. The terms include the spin's multiplicity and the symmetry number, which for a complex and its clusters is that of its donors on the nearest ideal polyhedron, halved if it's chiral and its ligand isn't. A linear complex has the whole molecule's, if that is larger. Other forms, conformers and orbital degeneracy aren't counted. Solutes are at 1 mol/L, and water is the pure liquid.", "stand_ins": "So it searched again, with a closed-shell element standing in for the centre, for the outer waters of [VO₂(H₂O)₄]⁺, and for the outer waters of [VOF(OH)(H₂O)₃]⁺. DFT relaxed both results with the real element, and the second was taken if it was clearly lower or a new form.", "energies": "Final energies are single points by PySCF, in the def2-TZVPD basis with density fitting, in SMD's continuum of water at 25 °C, with SMD18's radii for Br and I and at least 2 Å for each metal. Elements past Kr have def2's scalar-relativistic core potentials, and there is no other relativity, no spin–orbit coupling and no counterpoise correction. The second continuum is C-PCM, with 1.2 times the van der Waals radii (1.32 Å for H, and at least 2.4 Å for metals) and no surface tensions. The values in a vacuum are on the same structures. There most ions with two or more negative charges don't bind their last electrons, which only the basis holds in. CCSD(T) is a composite estimate of its basis limit in a vacuum, with ωB97M-V's solvation energy added: Hartree–Fock in quadruple zeta, MP2's correlation extrapolated from triple and quadruple zeta (both by PySCF), and Psi4's DLPNO-CCSD(T) less its local MP2 in triple zeta, with its normal cut-offs, but for a tight one on pairs and looser ones on triples. The bases are jun-cc-pV(n+d)Z for H, B to F and Al to Cl, cc-pwCVnZ for the d block, and aug-cc-pwCVnZ less its highest diffuse shell for the heavier p block, with core potentials from Cu on. The d block's outer cores and the heavier p block's d shells are correlated, and other cores are frozen. On 14 small reactions of ours, the local approximation was 0.014 eV (0.6% of their mean size) from canonical CCSD(T) on average, and at most 0.04 eV (3%), and bound every complex a little too weakly. The local approximation can err more for a metal's oxo ions than for other species. On seven such reactions it was within 0.04 eV of canonical CCSD(T) for four, and off by 1.0, 2.2 and 2.3 powers of ten for the rest, the last being for HMnO₄'s pKa with no outer waters, which it puts at −2.0 against the canonical −4.3 (about 50% off).", "water": "With outer waters, a water molecule's chemical potential is the step from (H₂O)₁₂ to (H₂O)₁₃, by the means of about 16 searches of each. Without them, it's that of one molecule in the continuum, at 55.34 mol/L.", "properties": "Charges, spins and Wiberg's bond orders are of ωB97M-V's orbitals in SMD, in intrinsic atomic orbitals that are built on the free atoms' Hartree–Fock orbitals. The frontier levels are that calculation's too, where the lowest empty one is often a diffuse state, and the dipole is about the centre of mass.", "tests": "Of 464 species that were searched again with twice the starts, 13 came out over 14 kJ/mol lower with outer waters, which is 2.5 powers of ten in a constant, and 13 as much higher. The largest fall was 25 kJ/mol. Of 925 searches of outer waters on ions that had several, 1 ended over 25 kJ/mol above their middle one, or the lower of two. Such a stray is left out, but wouldn't be noticed in a complex with a ligand, which nearly always has only one. In 189 reactions with no outer waters, ωB97M-V/def2-QZVPPD was 2.9 kJ/mol from the main method on average (4.2% of their free energies' mean size). In 189 reactions with no outer waters, ωB97M-V by Psi4 was 0.9 kJ/mol from the main method on average (1.3% of their free energies' mean size).", "runs": "The runs below include those on rival forms, whose warnings needn't apply to the forms that are used."}, "results": [{"model": "with 12 outer waters", "equation": "[VO₂(H₂O)₄]⁺ + HF ⇌ [VOF(OH)(H₂O)₃]⁺ + H₂O", "known_error": "We found too few measured constants of this sort to check it. As a rough guide, this is the check of our binding constants. Against 553 binding constants that were measured, or follow from measured constants, ωB97M-V's values with 12 outer waters were 2.5 powers of ten off on average (50% of their mean size), with a mean error of +1.8.", "scatter": "Independent searches of one solute's outer waters scatter by about 6 kJ/mol, which here is a standard deviation of about 1.3 in the value.", "log₁₀ K of exchange": {"ωB97M-V": 0.8, "PBE0-D3(BJ)": 0.8, "r²SCAN-D4": 0.9}}, {"model": "with no outer waters", "equation": "[VO₂(H₂O)₄]⁺ + HF ⇌ [VOF(OH)(H₂O)₃]⁺ + H₂O", "known_error": "We found too few measured constants of this sort to check it. As a rough guide, this is the check of our binding constants. Against 553 binding constants that were measured, or follow from measured constants, ωB97M-V's values with no outer waters were 9.3 powers of ten off on average (185% of their mean size), with a mean error of +9.3.", "log₁₀ K of exchange": {"ωB97M-V": 4.7, "PBE0-D3(BJ)": 5.0, "r²SCAN-D4": 6.7, "LC-ωPBE-D3(BJ)": 4.8}, "in_another_continuum": {"ωB97M-V in C-PCM": 4.5}}], "free_energy's_parts_kJ_per_mol": {"ωB97M-V energy in a vacuum": -35.8, "ωB97M-V SMD solvation": 2.9, "B3LYP-D4 nuclear motion, with spin and symmetry": 6.1, "total with no outer waters": -26.7, "ωB97M-V change to the model with outer waters": 22.0, "total with 12 outer waters": -4.7}, "species": [{"species": "[VO₂(H₂O)₄]⁺", "spin": "singlet", "coordination_number": 6, "shape": "distorted octahedral", "opposite_each_other": ["H₂O and H₂O", "H₂O and O", "H₂O and O"], "bonds_to_the_centre": [{"donor": "O", "B3LYP-D4_lengths_Å": [1.603, 1.603], "ωB97M-V_bond_orders": [1.93, 1.93]}, {"donor": "H₂O", "B3LYP-D4_lengths_Å": [2.057, 2.058, 2.253, 2.256], "ωB97M-V_bond_orders": [0.34, 0.34, 0.18, 0.18]}], "ωB97M-V_charges_e": {"V": 1.41, "H₂O, on average": 0.17, "O, on average": -0.55}, "most_positive_proton": {"on": "O", "ωB97M-V_charge_e": 0.45, "B3LYP-D4_bond_length_Å": 0.973}, "ωB97M-V_levels_eV": {"highest filled": -10.838, "lowest empty": -0.343}, "ωB97M-V_dipole_D": 14.75, "ωB97M-V_SMD_solvation_energy_kJ_per_mol": -408.0, "CCSD_T1_diagnostic": 0.0284, "B3LYP-D4_zero_point_energy_kJ_per_mol": 280.5, "symmetry_number": 2, "searched": {"relaxations by the learned potential": 264, "constitutions ranked by DFT": 20, "forms that DFT began to relax": 6}, "other_forms": [{"form": "[VO₂(H₂O)₃]⁺", "spin": "singlet", "shape": "trigonal bipyramidal", "donors": {"H₂O": 3, "O": 2}, "free_energy_above_it_with_no_outer_waters_kJ_per_mol": {"ωB97M-V": 1.6, "PBE0-D3(BJ)": -1.0, "r²SCAN-D4": 6.1, "LC-ωPBE-D3(BJ)": -2.3}}, {"form": "[VO(OH)₂(H₂O)]⁺", "spin": "singlet", "shape": "tetrahedral", "donors": {"O": 1, "H₂O": 1, "OH": 2}, "free_energy_above_it_with_no_outer_waters_kJ_per_mol": {"ωB97M-V": 14.8, "PBE0-D3(BJ)": 5.2, "r²SCAN-D4": 15.1, "LC-ωPBE-D3(BJ)": 8.6}}], "its_clusters_with_outer_waters": [{"hydrogen_bonds_given_to_the_outer_waters": 8, "hydrogen_bonds_taken_from_them": 4, "ωB97M-V_charge_on_them_e": 0.47, "B3LYP-D4_bonds_to_the_centre_Å": {"O": [1.614, 1.616], "H₂O": [2.021, 2.034, 2.223, 2.29]}, "ωB97M-V_chemical_potential_less_that_with_no_outer_waters_kJ_per_mol": -29.9}, {"hydrogen_bonds_given_to_the_outer_waters": 8, "hydrogen_bonds_taken_from_them": 4, "ωB97M-V_charge_on_them_e": 0.47, "B3LYP-D4_bonds_to_the_centre_Å": {"O": [1.613, 1.618], "H₂O": [2.015, 2.041, 2.238, 2.266]}, "ωB97M-V_chemical_potential_less_that_with_no_outer_waters_kJ_per_mol": -30.5}, {"hydrogen_bonds_given_to_the_outer_waters": 8, "hydrogen_bonds_taken_from_them": 3, "ωB97M-V_charge_on_them_e": 0.52, "B3LYP-D4_bonds_to_the_centre_Å": {"O": [1.615, 1.62], "H₂O": [2.019, 2.035, 2.179, 2.3]}, "ωB97M-V_chemical_potential_less_that_with_no_outer_waters_kJ_per_mol": -39.1}]}, {"species": "HF", "spin": "singlet", "most_positive_proton": {"on": "F", "ωB97M-V_charge_e": 0.511, "B3LYP-D4_bond_length_Å": 0.936}, "ωB97M-V_most_negative_donor's_charge_e": -0.51, "ωB97M-V_levels_eV": {"highest filled": -14.327, "lowest empty": 2.126}, "ωB97M-V_dipole_D": 2.17, "ωB97M-V_SMD_solvation_energy_kJ_per_mol": -17.9, "CCSD_T1_diagnostic": 0.01, "B3LYP-D4_zero_point_energy_kJ_per_mol": 23.4, "symmetry_number": 1, "searched": {"relaxations by the learned potential": 88, "constitutions ranked by DFT": 1, "forms that DFT began to relax": 1}, "its_clusters_with_outer_waters": [{"hydrogen_bonds_given_to_the_outer_waters": 1, "hydrogen_bonds_taken_from_them": 2, "ωB97M-V_charge_on_them_e": 0.17, "ωB97M-V_chemical_potential_less_that_with_no_outer_waters_kJ_per_mol": -12.1}, {"hydrogen_bonds_given_to_the_outer_waters": 1, "hydrogen_bonds_taken_from_them": 1, "ωB97M-V_charge_on_them_e": 0.16, "ωB97M-V_chemical_potential_less_that_with_no_outer_waters_kJ_per_mol": -9.1}, {"hydrogen_bonds_given_to_the_outer_waters": 1, "hydrogen_bonds_taken_from_them": 2, "ωB97M-V_charge_on_them_e": 0.17, "ωB97M-V_chemical_potential_less_that_with_no_outer_waters_kJ_per_mol": -8.6}]}, {"species": "[VOF(OH)(H₂O)₃]⁺", "spin": "singlet", "coordination_number": 6, "shape": "distorted octahedral", "opposite_each_other": ["F and H₂O", "H₂O and O", "H₂O and OH"], "bonds_to_the_centre": [{"donor": "F", "B3LYP-D4_lengths_Å": [1.776], "ωB97M-V_bond_orders": [0.73]}, {"donor": "O", "B3LYP-D4_lengths_Å": [1.564], "ωB97M-V_bond_orders": [2.17]}, {"donor": "OH", "B3LYP-D4_lengths_Å": [1.762], "ωB97M-V_bond_orders": [1.09]}, {"donor": "H₂O", "B3LYP-D4_lengths_Å": [2.082, 2.097, 2.288], "ωB97M-V_bond_orders": [0.32, 0.32, 0.16]}], "ωB97M-V_charges_e": {"V": 1.54, "F": -0.49, "H₂O, on average": 0.18, "OH": -0.23, "O": -0.35}, "most_positive_proton": {"on": "O", "ωB97M-V_charge_e": 0.453, "B3LYP-D4_bond_length_Å": 0.973}, "ωB97M-V_levels_eV": {"highest filled": -12.195, "lowest empty": -1.416}, "ωB97M-V_dipole_D": 14.07, "ωB97M-V_SMD_solvation_energy_kJ_per_mol": -392.2, "CCSD_T1_diagnostic": 0.0289, "B3LYP-D4_zero_point_energy_kJ_per_mol": 248.7, "symmetry_number": 0.5, "searched": {"relaxations by the learned potential": 264, "constitutions ranked by DFT": 15, "forms that DFT began to relax": 6}, "other_forms": [{"form": "[VOF(OH)(H₂O)₂]⁺", "spin": "singlet", "shape": "trigonal bipyramidal", "donors": {"F": 1, "OH": 1, "H₂O": 2, "O": 1}, "free_energy_above_it_with_no_outer_waters_kJ_per_mol": {"ωB97M-V": 10.9, "PBE0-D3(BJ)": 7.5, "r²SCAN-D4": 15.5, "LC-ωPBE-D3(BJ)": 6.3}}], "B3LYP-D4_harmonic_wavenumbers_cm⁻¹": "96 137 149 158 164 177 219 239 251 266 273 308 324 342 351 404 473 493 517 563 632 681 712 749 789 1082 1554 1577 1596 3697 3714 3725 3750 3795 3796 3829", "B3LYP-D4_atoms_Å": "V 0.000 0.000 0.000; F -0.974 -0.236 -1.467; O -1.037 2.038 -0.093; O 0.564 0.839 1.837; O 1.449 0.741 -0.676; O 0.518 -1.439 0.325; O -1.763 -0.284 1.070; H -1.262 2.358 -0.982; H -0.622 2.788 0.363; H 1.182 1.589 1.776; H -0.142 1.114 2.448; H 1.379 1.685 -0.920; H -1.736 -0.824 1.879; H -2.265 0.525 1.273", "its_clusters_with_outer_waters": [{"hydrogen_bonds_given_to_the_outer_waters": 7, "hydrogen_bonds_taken_from_them": 3, "ωB97M-V_charge_on_them_e": 0.5, "B3LYP-D4_bonds_to_the_centre_Å": {"F": [1.822], "O": [1.572], "OH": [1.751], "H₂O": [1.993, 2.071, 2.4]}, "ωB97M-V_chemical_potential_less_that_with_no_outer_waters_kJ_per_mol": -30.2}], "the_first_cluster's_B3LYP-D4_atoms_Å": "V 0.000 0.000 0.000; F -1.415 0.518 -1.024; O -0.637 2.035 1.102; O 1.081 -0.124 1.670; O 1.222 0.982 -0.780; O 0.333 -1.422 -0.581; O -1.474 -0.755 1.243; H -0.997 2.699 0.466; H 0.140 2.484 1.505; H 1.928 0.423 1.755; H 0.655 -0.192 2.583; H 1.241 2.003 -0.741; H -1.213 -1.570 1.765; H -1.868 -0.132 1.908; O -2.260 2.416 -2.811; H -3.217 2.354 -2.954; H -2.029 1.624 -2.286; O 0.015 -0.349 4.048; H 0.620 0.015 4.747; H -0.778 0.225 4.007; O -1.350 3.951 -0.763; H -1.788 3.528 -1.543; H -1.848 4.758 -0.565; O 2.896 4.282 -2.950; H 2.452 4.209 -3.810; H 3.232 5.192 -2.926; O 1.344 3.570 -0.829; H 1.863 3.879 -1.612; H 0.412 3.874 -0.938; O 1.667 3.471 1.837; H 1.681 3.722 0.881; H 1.696 4.297 2.342; O 3.250 1.285 1.937; H 3.682 1.188 1.054; H 2.822 2.177 1.943; O -2.178 1.090 3.091; H -1.734 1.693 2.447; H -3.064 1.447 3.253; O 4.112 0.430 4.384; H 4.832 0.999 4.697; H 3.888 0.767 3.483; O 4.024 0.766 -0.644; H 3.070 0.748 -0.872; H 4.392 1.492 -1.171; O -0.669 -2.715 2.836; H -0.397 -2.036 3.494; H -1.380 -3.219 3.262; O 1.800 0.617 5.831; H 1.897 0.057 6.616; H 2.669 0.555 5.358"}], "run_times": ["a search by a learned potential (OrbMol-v2, with a cheap continuum), with single points by B3LYP-D4 in C-PCM water in PySCF, 4 runs (2 to 17 atoms): 18 to 154 s each on 8 vCPUs (AMD EPYC).", "relaxation of the likeliest forms by B3LYP-D4 in C-PCM water, in PySCF, 2 runs (14 to 15 atoms): 231 to 321 s each on 8 vCPUs (AMD EPYC).", "a search by a learned potential (OrbMol-v2, with a cheap continuum), with single points and forces by B3LYP-D4 in C-PCM water in PySCF, 2 runs (17 to 18 atoms): 151 to 190 s each on 8 vCPUs (AMD EPYC).", "relaxation of the likeliest forms by B3LYP-D4 in C-PCM water, in PySCF, 2 runs (2 to 3 atoms): 16 to 17 s each on 4 vCPUs (AMD EPYC).", "vibrations by B3LYP-D4 in C-PCM water, in PySCF, 5 runs (2 to 12 atoms): 5 to 285 s each on 4 vCPUs (AMD EPYC).", "def2-TZVPD single points in PySCF, in four functionals in SMD water, and in ωB97M-V also in C-PCM and a vacuum, 10 runs (2 to 15 atoms): 9 to 448 s each on 4 vCPUs (AMD EPYC, Intel Xeon).", "vibrations by B3LYP-D4 in C-PCM water, in PySCF, 2 runs (14 to 15 atoms): 137 to 190 s each on 16 vCPUs (AMD EPYC).", "a search for forms with more bound waters by a learned potential (OrbMol-v2, with a cheap continuum), with single points by B3LYP-D4 in C-PCM water in PySCF, 2 runs (17 to 18 atoms): 36 to 81 s each on 8 vCPUs (AMD EPYC, Intel Xeon).", "a search of outer waters by a learned potential (OrbMol-v2, with a cheap continuum), 7 runs (38 to 51 atoms): 374 to 1,500 s each on 32 vCPUs (AMD EPYC, Intel Xeon).", "relaxation with outer waters by B3LYP-D4 in C-PCM water, in PySCF, 11 runs (38 to 51 atoms): 313 to 1,199 s each on 16 vCPUs (AMD EPYC, Intel Xeon).", "a search of outer waters by a learned potential (OrbMol-v2, with a cheap continuum), with a closed-shell stand-in for the centre, 4 runs (50 to 51 atoms): 769 to 1,424 s each on 32 vCPUs (AMD EPYC, Intel Xeon).", "vibrations with outer waters by B3LYP-D4 in C-PCM water, in PySCF, 11 runs (38 to 51 atoms): 856 to 1,864 s each on 32 vCPUs (AMD EPYC, Intel Xeon).", "def2-TZVPD single points in PySCF, in three functionals in SMD water, 4 runs (50 to 51 atoms): 1,116 to 1,540 s each on 16 vCPUs (AMD EPYC, Intel Xeon).", "def2-TZVPD single points in PySCF, in three functionals in SMD water, 3 runs (38 atoms): 551 to 857 s each on 8 vCPUs (AMD EPYC, Intel Xeon)."]}